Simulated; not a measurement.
{"formula": "Rb2KGaF6", "space_group": "Fm-3m", "property": "effective masses", "method": {"name": "r²SCAN without spin–orbit coupling or phonons, as the bare bands' conductivity masses, averaged over each edge's carriers at 300 K", "program": "The DFT code and BoltzTraP2 26.3.1", "known_error": "We have no test on bands as narrow as its holes', whose masses depend strongly on the functional, and whose real carriers often hop as small polarons, while in our tests the electrons' masses of 12 semiconductors were 8% off HSE06's."}, "notes": ["The distance to the next band is the least at one k-point, among the states within 0.1 eV of the edge.", "The remaining notes are on the crystal's structure and ground state.", "The gap of a halide in r²SCAN is typically 25 to 35% too narrow, by our tests."], "structure": {"cell": {"a": 8.79}, "sites": [["Rb", "8c", 0.25, 0.25, 0.25], ["K", "4a", 0, 0, 0], ["Ga", "4b", 0.5, 0.5, 0.5], ["F", "24e", 0.2843, 0, 0]], "relaxed_in": "r²SCAN", "starting_structure": "a calculated one from the Materials Project"}, "values": {"electron_mass_mₑ": 0.52, "electron_density_of_states_mass_mₑ": 0.51, "effective_density_of_conduction_states_at_300_K_per_cm3": 9.2e+18, "conduction_bottom_at": "Γ", "distance_to_the_next_conduction_band_eV": 2.75, "hole_mass_mₑ": 10, "hole_density_of_states_mass_mₑ": 26, "effective_density_of_valence_states_at_300_K_per_cm3": 3.4e+21, "valence_top_at": "Γ", "distance_to_the_next_valence_band_eV": 0.0}, "ground_state": {"method": "r²SCAN", "program": "dft", "energy_above_hull_meV_per_atom": 0, "magnetic_order": "none"}, "notes_on_the_results": {"notes": ["Three bands meet at the valence top."]}, "run_times": {"this_property": ["r²SCAN single point with band energies, 3 runs (10 atoms, 4×4×4 k-mesh): from 6 s (bands at 20 k-points) to 8 s (bands at 50 k-points) on 4 vCPUs (AMD EPYC), summing to 22 s.", "r²SCAN single point with band energies, 2 runs (10 atoms, 4×4×4 k-mesh, bands at 320 k-points): 7 to 11 s each on 16 vCPUs (AMD EPYC).", "BoltzTraP2, band interpolation and Boltzmann transport (10 atoms, 9 bands, 151 irreducible k-points): 7 s on 4 vCPUs (Intel Xeon).", "Together these used 6.7 vCPU-minutes."]}}